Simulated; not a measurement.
{"formula": "Na2PdS2", "space_group": "Cmc2_1", "property": "vacancy", "of": {"defect": "Na vacancy", "site": ["Na", "4a", 0, 0.068, 0], "charge": 0}, "method": {"name": "r²SCAN supercell, relaxed in a fixed cell", "program": "dft", "known_error": "In 25 pure metals the vacancy's energy was 0.3 eV from the measured one on average and up to 1.1 eV off, and five vacancies other than O's in compounds with a gap were 0.2 to 1.1 eV too low; no alloy or metallic compound was checked, and of magnetic compounds only two oxides, whose O vacancies were 0.3 and 0.9 eV too high."}, "notes": ["It is in a supercell of 60 atoms that repeats every 10.3 Å.", "In the compound the chemical potential of Na is at most its element's, and wherever it is lower, the vacancy costs less by as much.", "This functional tends to spread holes that may really be localised, with a distortion and a deep level, and no starting structure was made to localise a single one.", "Only the neutral defect was calculated, though in a crystal with a gap a charged one may cost less.", "An element's sites are numbered in the order in which the structure lists them.", "The remaining notes are on the crystal's structure and ground state.", "The gap in r²SCAN is typically 20 to 30% too narrow, by our tests."], "caution": "Some of these results are doubtful; see the notes after them.", "structure": {"cell": {"a": 3.552, "b": 10.323, "c": 10.87}, "sites": [["Na", "4a", 0, 0.068, 0], ["Na", "4a", 0, 0.3268, 0.2103], ["Pd", "4a", 0, 0.366, 0.8742], ["S", "4a", 0, 0.046, 0.2574], ["S", "4a", 0, 0.2202, 0.4932]], "relaxed_in": "r²SCAN", "starting_structure": "a calculated one from the Materials Project"}, "values": {"formation_energy_with_its_atom_put_in_its_element_eV": 2.76, "the_same_with_no_atom_moved_eV": 2.88, "element_as": "bcc Na (space group Im-3m)", "change_of_net_moment_muB": null}, "ground_state": {"method": "r²SCAN", "program": "dft", "energy_above_hull_meV_per_atom": 0, "magnetic_order": "none"}, "notes_on_the_results": {"notes": ["Of the sites that DFT relaxed, the cheapest is Na1.", "Relaxing moves the nearest atoms: 5 S by 0.04 Å outwards on average; 3 Pd by 0.01 Å outwards on average.", "It has no moment in this cell, where both spins share an odd number of electrons equally, though a lone vacancy would have at least one unpaired. The crystal's gap in r²SCAN is 1.19 eV, and the vacancy leaves 1.0 holes in the valence band or near it. Electrons or holes crowd the band of so small a cell, and an estimate of that, 0.06 eV, has been taken off the energy.", "A learned potential (PET-OMat) gave DFT its first guesses, and found no other low minimum by pushing the atoms around this vacancy. Also relaxed: Na2, 0.02 eV higher (its largest move is Na's 0.17 Å).", "The remaining notes are on the crystal's structure and ground state.", "An estimate puts this formula's other structure higher. It rests on a stored DFT result in the DFT code's r²SCAN+rVV10, shifted by a fit to the scale of the DFT code's r²SCAN. Only the shift depends on a structure that a learned potential relaxed."]}, "run_times": {"this_property": ["The learned potential PET-OMat, relaxations of a supercell with a vacancy (59 atoms, 2 defect positions): 38 s on 16 vCPUs (AMD EPYC).", "r²SCAN relaxation in a fixed cell, 3 runs (4 k-points, 4 steps): from 14 s (60 atoms) to 23 s (59 atoms) on 16 vCPUs (Intel Xeon), summing to 52 s.", "r²SCAN single point, 6 runs (59 atoms): from 31 s to 65 s (both of those: 4 k-points, spin-polarised) on 16 vCPUs (Intel Xeon), summing to 4.2 min.", "r²SCAN single point, 4 runs: from 11 s (10 atoms, 24 k-points) to 59 s (59 atoms, 4 k-points) on 4 vCPUs (Intel Xeon), summing to 2.5 min.", "Together these used 1.7 vCPU-hours.", "Its runs, timed or not, include those on the perfect crystal, but not any shared ones behind its element's energy."]}}